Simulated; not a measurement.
{"formula": "YZnPO", "space_group": "P4/nmm", "property": "relaxed structure and formation energy", "method": {"name": "r²SCAN", "program": "dft", "known_error": "On compounds other than oxides and halides in our tests, it missed measured formation enthalpies by 0.06 eV per atom and volumes by 1.6% on average. Its competing phases and elements may have used any of our builds. Put on one zero, their energies agreed within 0.13 meV per atom in nine of ten, but about one magnetic run in fifty ended in another state."}, "notes": ["A learned potential took the relaxation's first steps, and DFT finished it. No distortion of lower symmetry was looked for, except any that an order of spins or orbitals brings, so the crystal may be unstable against one.", "The hull is built from a list of measured and predicted phases of these elements, in the same method. Most of those were relaxed by a learned potential and then loosely by DFT, which in a few left the potential's cell as it was.", "In our tests the cohesive energies of 22 transition metals missed by 0.4 eV per atom on average, and a compound carries its elements' errors in proportion.", "The gap in r²SCAN is typically 20 to 30% too narrow, by our tests."], "values": {"formation_energy_eV_per_atom": -2.052, "energy_above_hull_meV_per_atom": 37, "cohesive_energy_eV_per_atom": 5.01, "band_gap_eV": 1.62, "gap_is_direct": true, "least_direct_gap_eV": 1.62, "density_g_per_cm3": 5.12, "volume_Å3_per_atom": 16.33, "magnetic_order": "none", "dimensions_of_bonding": 3, "is_polar": false, "nearest_neighbours_Å": {"Y–O": 2.23, "Zn–P": 2.46}, "neighbours": {"Y": "4 O at 2.23 Å and 4 P at 3.24 Å", "Zn": "4 P at 2.46 Å and 4 Zn at 2.75 Å [ZnP₄ tetrahedron, angles 104 to 112°]", "P": "4 Zn at 2.46 Å and 4 Y at 3.24 Å", "O": "4 Y at 2.23 Å"}, "shortest_distances_of_other_pairs_Å": {"Y–Y": 3.52, "Y–Zn": 3.77}, "lowest_mixture_of_other_formulas": [{"formula": "YZn3P3", "space_group": "P6_3/mmc", "share_of_atoms": 0.583, "formation_energy_eV_per_atom": -0.75, "structure_is_from": "the Materials Project"}, {"formula": "Y2O3", "space_group": "Ia-3", "share_of_atoms": 0.417, "formation_energy_eV_per_atom": -3.871, "structure_is_from": "the Materials Project"}], "energy_above_that_mixture_meV_per_atom": -2}, "structure": {"origin_choice": 2, "cell": {"a": 3.882, "c": 8.668}, "sites": [["Y", "2c", 0.25, 0.25, 0.3727], ["Zn", "2a", 0.75, 0.25, 0], ["P", "2c", 0.25, 0.25, 0.8266], ["O", "2b", 0.75, 0.25, 0.5]], "relaxed_in": "r²SCAN", "before_relaxation": {"source": "a calculated one from the Alexandria database", "space_group": "P4/nmm", "origin_choice": 2, "cell": {"a": 3.913, "c": 8.725}, "sites": [["Y", "2c", 0.25, 0.25, 0.3721], ["Zn", "2a", 0.75, 0.25, 0], ["P", "2c", 0.25, 0.25, 0.825], ["O", "2b", 0.75, 0.25, 0.5]]}}, "notes_on_the_results": {"notes": ["Through its 4 P and 4 O, Y shares faces with 4 Y, edges with 4 Y and 4 Zn, and corners with 4 Y and 8 Zn. Through its 4 P, Zn shares edges with 4 Y and 4 Zn, and corners with 8 Y and 4 Zn (Zn–P–Zn 104°).", "The formation energy is relative to hcp Y (ferromagnetic in r²SCAN, unlike the real metal; the moments lower that metal by about 40 meV per Y atom), hcp Zn, black P (measured enthalpies usually start from red P or else from white P, which lies higher) and O₂ molecules.", "The crystal lies 37 meV per atom above another structure of this formula, one from the Materials Project in space group R-3m. That structure has a formation energy of −2.089 eV per atom and 16.4 Å³ per atom, and is listed with 8 atoms in its primitive cell. On its own mesh of k-points, that structure's gap is 1.6 eV in r²SCAN. The Materials Project or the COD lists a sample in that space group.", "The relaxed crystal is itself among the listed phases, one built by analogy with a form of LaZnPO.", "No moments survive from a start with parallel spins.", "The band gap is direct, at Γ."]}, "run_times": {"relaxation_and_ground_state": ["The learned potential PET-MAD, first guess at the structure, which DFT may not use (8 atoms): 14 s on 4 vCPUs (AMD EPYC).", "r²SCAN single point, 2 runs (8 atoms): 8 s (294 k-points) and 9 s (72 k-points, spin-polarised) on 4 vCPUs (AMD EPYC).", "r²SCAN relaxation (8 atoms, 72 k-points, 5 steps): 11 s on 4 vCPUs (AMD EPYC).", "r²SCAN single point with band energies, 2 runs (8 atoms, 72 k-points): 6 s (bands at 3 k-points) and 9 s (bands at 63 k-points) on 4 vCPUs (AMD EPYC).", "Together these used 3.8 vCPU-minutes."]}}